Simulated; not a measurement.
{"material": "amorphous Sc₀.₉Hf₀.₁O₁.₅₅ on monolayer MoS₂", "family": "amorphous insulators on monolayer channels", "design": {"channel": "MoS2", "host": "Sc", "guest": "Hf", "share": 0.1, "nitrogen": 0}, "what": "one cell of amorphous Sc₀.₉Hf₀.₁O₁.₅₅", "formula": "Hf4Sc36O62", "method": "Quenched from the melt with the learned potential PET-MAD, which also gave the vibrations, and relaxed with its cell in r²SCAN (our DFT code). The gap with vibrations is from one snapshot, so its difference from the gap at rest is noisy. A gap is at Γ. It passes over one filled level for every 20 anions, and up to as many empty ones that are spread over fewer than ten atoms. Our DFT code is version 0.2.0, and VASP is version 6.6.1, in our patched build r10. PET-MAD gives forces in two ways, as the gradient of its energy and by a quicker direct prediction, which needn't agree with it. This cell was quenched with the gradient, and the glasses in the method's own check against measurements with the direct forces. The optical permittivity is from r²SCAN in VASP.", "check_against_measurements": {"summary": "This method failed its check, against 20 barriers for holes by photoemission on MoS₂ and WS₂ of one or more layers. A change of insulator was 1.31 eV off (root mean square), where 0.5 was allowed and predicting no change gives 1.28. The values were 1.0 eV off, and the worst, one each of TiO₂ and ZnO, 2.5 eV. Three changes of channel on silica were 0.95 eV off, against 0.57. Six conduction edges by internal photoemission were from 0.4 eV too low to 1.4 eV too high. These figures are from before hydrogen was tethered to the anions in the melt. The channel's gap, which the barrier for electrons subtracts, is unchecked, as are the density, the permittivity and the bonds.", "properties": {}}, "caveats": ["By our own rule, a cell is partly crystallised if its cations' strongest Bragg peak is over half a perfect crystal's. Glassy ones have 0.15 to 0.4 of it, and some lie between.", "The hybrid's gaps of these glasses can miss those of real films by about 2 eV either way. Silica's is 9.9 eV against a measured 8.9 (Afanas'ev and Stesmans, 2000)."], "quench_ps": 14.4, "partly_crystallised": false, "density_g_cm3": 4.385, "optical_permittivity_zz": 4.244, "gap_ev": {"r2scan": 4.471, "hse06": 5.691, "dielectric_dependent_pbe0": 6.312, "dielectric_dependent_pbe0_with_vibrations": 6.181}, "cations": {"Hf": {"anions_around": 6.5, "median_bond_angstrom": 2.069}, "Sc": {"anions_around": 5.944, "median_bond_angstrom": 2.117}}, "largest_force_left_ev_angstrom": 0.057, "structure_from_learned_potential": {"lattice_angstrom": [[10.817, 0.0, 0.0], [0.0, 10.817, 0.0], [0.0, 0.0, 10.817]], "sites_fractional": [["O", 0.4239, 0.8905, 0.6901], ["O", 0.316, 0.4239, 0.981], ["Sc", 0.046, 0.6258, 0.1874], ["O", 0.6803, 0.5367, 0.459], ["Sc", 0.7985, 0.6288, 0.3238], ["Sc", 0.783, 0.9982, 0.8423], ["O", 0.3971, 0.3672, 0.7113], ["Sc", 0.73, 0.2835, 0.843], ["O", 0.9487, 0.5281, 0.3289], ["O", 0.6057, 0.2812, 0.2359], ["Sc", 0.9747, 0.4305, 0.8793], ["O", 0.5653, 0.467, 0.968], ["Sc", 0.6838, 0.8353, 0.105], ["O", 0.7662, 0.7429, 0.5246], ["O", 0.6169, 0.7038, 0.9967], ["Sc", 0.4082, 0.2165, 0.3554], ["Sc", 0.4951, 0.0451, 0.9923], ["Sc", 0.4135, 0.9599, 0.5252], ["O", 0.4743, 0.7401, 0.2072], ["Sc", 0.8044, 0.6895, 0.7016], ["O", 0.6146, 0.941, 0.8931], ["Sc", 0.7782, 0.4326, 0.5874], ["Sc", 0.5681, 0.4552, 0.3252], ["Hf", 0.1425, 0.8665, 0.4331], ["O", 0.6049, 0.2089, 0.9917], ["O", 0.4348, 0.5715, 0.4078], ["O", 0.9124, 0.5529, 0.6304], ["O", 0.0291, 0.2366, 0.5136], ["O", 0.4204, 0.5986, 0.6383], ["O", 0.5037, 0.3305, 0.4729], ["Sc", 0.5045, 0.8022, 0.8284], ["O", 0.8458, 0.1421, 0.9435], ["O", 0.7934, 0.0464, 0.4887], ["Sc", 0.2139, 0.5981, 0.9163], ["O", 0.1748, 0.1792, 0.7412], ["O", 0.6411, 0.3965, 0.7131], ["O", 0.8663, 0.656, 0.1157], ["O", 0.1476, 0.9668, 0.866], ["O", 0.7693, 0.2846, 0.4884], ["O", 0.8197, 0.3754, 0.0002], ["Sc", 0.088, 0.4028, 0.3866], ["Sc", 0.933, 0.9542, 0.1728], ["Sc", 0.5313, 0.2474, 0.6396], ["Hf", 0.4613, 0.6161, 0.0633], ["O", 0.1011, 0.7209, 0.8242], ["O", 0.8817, 0.3234, 0.7409], ["O", 0.3891, 0.1264, 0.6186], ["Sc", 0.8735, 0.1691, 0.6057], ["O", 0.9469, 0.0513, 0.736], ["Sc", 0.0382, 0.1244, 0.8961], ["Sc", 0.7006, 0.163, 0.367], ["O", 0.3731, 0.1641, 0.9], ["O", 0.1441, 0.4752, 0.7836], ["O", 0.5709, 0.9741, 0.1473], ["O", 0.4013, 0.6452, 0.8821], ["O", 0.2627, 0.3078, 0.4517], ["O", 0.3225, 0.8319, 0.4071], ["O", 0.3284, 0.2326, 0.1786], ["Sc", 0.1795, 0.3785, 0.1112], ["Sc", 0.5564, 0.6722, 0.5335], ["O", 0.8745, 0.8331, 0.7885], ["O", 0.1327, 0.7258, 0.3183], ["O", 0.0882, 0.2725, 0.2397], ["Hf", 0.1919, 0.1661, 0.5554], ["O", 0.5269, 0.0725, 0.3909], ["O", 0.1743, 0.5228, 0.5128], ["Sc", 0.261, 0.314, 0.8351], ["O", 0.3022, 0.9718, 0.1649], ["Sc", 0.758, 0.2219, 0.0983], ["Sc", 0.5052, 0.517, 0.7807], ["O", 0.1863, 0.4998, 0.2524], ["Sc", 0.3068, 0.6506, 0.2938], ["O", 0.0966, 0.2908, 0.9516], ["O", 0.273, 0.0781, 0.3935], ["O", 0.3761, 0.909, 0.9276], ["O", 0.6217, 0.6749, 0.7255], ["Sc", 0.7274, 0.8891, 0.4351], ["O", 0.055, 0.9848, 0.3192], ["O", 0.0729, 0.0521, 0.0796], ["Sc", 0.7416, 0.5454, 0.0283], ["O", 0.5492, 0.8426, 0.4511], ["Sc", 0.3496, 0.4615, 0.5379], ["O", 0.276, 0.6826, 0.0843], ["O", 0.0735, 0.5253, 0.0246], ["O", 0.8125, 0.1038, 0.2261], ["O", 0.0534, 0.7763, 0.5709], ["O", 0.0522, 0.8042, 0.0911], ["Sc", 0.4481, 0.9094, 0.2694], ["Sc", 0.3103, 0.0259, 0.7816], ["Sc", 0.213, 0.8812, 0.0306], ["Sc", 0.0513, 0.8888, 0.7223], ["O", 0.8333, 0.9, 0.0179], ["Hf", 0.1752, 0.1085, 0.2262], ["O", 0.7888, 0.8285, 0.2704], ["O", 0.8533, 0.5907, 0.8734], ["O", 0.689, 0.1454, 0.7241], ["O", 0.6775, 0.549, 0.2096], ["Sc", 0.9368, 0.7438, 0.9557], ["Sc", 0.0864, 0.6025, 0.6473], ["O", 0.1862, 0.975, 0.5972], ["Sc", 0.4689, 0.3283, 0.0677], ["O", 0.4373, 0.4754, 0.1859]]}, "structure_after_r2scan": {"lattice_angstrom": [[10.668, 0.346, -0.009], [0.346, 10.997, 0.255], [-0.009, 0.255, 10.747]], "sites_fractional": [["O", 0.4309, 0.8884, 0.685], ["O", 0.315, 0.4161, 0.9781], ["Sc", 0.0387, 0.6307, 0.1889], ["O", 0.6686, 0.5548, 0.4701], ["Sc", 0.7907, 0.641, 0.3437], ["Sc", 0.7823, 0.0015, 0.8431], ["O", 0.3967, 0.3631, 0.7136], ["Sc", 0.7285, 0.285, 0.8477], ["O", 0.9434, 0.5351, 0.3335], ["O", 0.6113, 0.2895, 0.2366], ["Sc", 0.9704, 0.4357, 0.869], ["O", 0.5681, 0.4707, 0.9734], ["Sc", 0.7024, 0.8251, 0.1022], ["O", 0.7932, 0.7523, 0.5123], ["O", 0.6159, 0.7078, 0.9948], ["Sc", 0.4135, 0.2204, 0.3552], ["Sc", 0.4923, 0.0394, 0.9993], ["Sc", 0.4275, 0.9712, 0.5197], ["O", 0.4596, 0.7254, 0.2111], ["Sc", 0.796, 0.6959, 0.6935], ["O", 0.6131, 0.9447, 0.8901], ["Sc", 0.7735, 0.4382, 0.595], ["Sc", 0.5726, 0.4612, 0.3325], ["Hf", 0.1532, 0.8578, 0.4359], ["O", 0.6004, 0.2067, 0.9973], ["O", 0.4259, 0.5671, 0.412], ["O", 0.9095, 0.5514, 0.6404], ["O", 0.026, 0.2433, 0.5104], ["O", 0.3898, 0.5957, 0.64], ["O", 0.5007, 0.3345, 0.4731], ["Sc", 0.5124, 0.8019, 0.8334], ["O", 0.8455, 0.142, 0.946], ["O", 0.8075, 0.0505, 0.4954], ["Sc", 0.214, 0.5934, 0.914], ["O", 0.1708, 0.1807, 0.7383], ["O", 0.635, 0.3967, 0.7145], ["O", 0.8568, 0.6674, 0.1074], ["O", 0.1488, 0.9619, 0.8629], ["O", 0.7636, 0.2964, 0.4924], ["O", 0.8191, 0.3742, 0.9994], ["Sc", 0.0825, 0.3977, 0.3861], ["Sc", 0.9403, 0.9527, 0.1691], ["Sc", 0.5326, 0.2437, 0.6404], ["Hf", 0.4652, 0.6172, 0.0613], ["O", 0.0973, 0.721, 0.824], ["O", 0.8805, 0.323, 0.743], ["O", 0.389, 0.1268, 0.6207], ["Sc", 0.8749, 0.173, 0.6082], ["O", 0.9467, 0.052, 0.7415], ["Sc", 0.0376, 0.1267, 0.8936], ["Sc", 0.711, 0.1729, 0.3744], ["O", 0.3674, 0.1509, 0.8952], ["O", 0.1436, 0.4758, 0.7833], ["O", 0.5749, 0.9552, 0.1552], ["O", 0.4008, 0.6483, 0.8806], ["O", 0.2617, 0.3045, 0.4491], ["O", 0.3373, 0.8256, 0.4314], ["O", 0.3361, 0.2301, 0.1752], ["Sc", 0.171, 0.3754, 0.1058], ["Sc", 0.5112, 0.6834, 0.5299], ["O", 0.866, 0.8352, 0.779], ["O", 0.1408, 0.7257, 0.316], ["O", 0.0893, 0.269, 0.2385], ["Hf", 0.192, 0.1634, 0.5536], ["O", 0.5493, 0.0895, 0.415], ["O", 0.1633, 0.5129, 0.5071], ["Sc", 0.2596, 0.3071, 0.8349], ["O", 0.3065, 0.9663, 0.1611], ["Sc", 0.7593, 0.2196, 0.0996], ["Sc", 0.4962, 0.5177, 0.7783], ["O", 0.1769, 0.4931, 0.2457], ["Sc", 0.3011, 0.626, 0.2797], ["O", 0.0942, 0.2909, 0.9499], ["O", 0.2909, 0.078, 0.3902], ["O", 0.3812, 0.9028, 0.9318], ["O", 0.6088, 0.6713, 0.7108], ["Sc", 0.7392, 0.9028, 0.4276], ["O", 0.0676, 0.9838, 0.3167], ["O", 0.078, 0.0503, 0.0767], ["Sc", 0.7452, 0.5455, 0.0324], ["O", 0.5619, 0.8485, 0.4385], ["Sc", 0.3428, 0.4528, 0.5396], ["O", 0.2716, 0.6752, 0.0788], ["O", 0.0652, 0.5313, 0.0213], ["O", 0.8151, 0.0988, 0.2303], ["O", 0.0618, 0.776, 0.5731], ["O", 0.0502, 0.8028, 0.0887], ["Sc", 0.4482, 0.886, 0.2696], ["Sc", 0.3121, 0.0206, 0.7806], ["Sc", 0.2135, 0.8768, 0.0309], ["Sc", 0.0511, 0.8889, 0.7204], ["O", 0.8381, 0.9047, 0.0121], ["Hf", 0.1816, 0.1039, 0.2235], ["O", 0.806, 0.8307, 0.2695], ["O", 0.8473, 0.5958, 0.8726], ["O", 0.6919, 0.1518, 0.7273], ["O", 0.6768, 0.5598, 0.2158], ["Sc", 0.938, 0.7409, 0.9469], ["Sc", 0.0849, 0.6003, 0.6415], ["O", 0.179, 0.9784, 0.5921], ["Sc", 0.4733, 0.3328, 0.0771], ["O", 0.4339, 0.479, 0.1916]]}, "run_times": ["r²SCAN and HSE06 on the channel in our DFT code, 2 runs (3 to 12 atoms): 8 to 30 s each on 16 vCPUs (AMD EPYC, Intel Xeon).", "melt and quench of the film with PET-MAD, 16 runs (132 atoms): 2,021 to 2,594 s each on 4 vCPUs (AMD EPYC).", "relaxation of the sheet on the film with PET-MAD and D3, 16 runs (168 atoms): 514 to 681 s each on 4 vCPUs (AMD EPYC).", "r²SCAN+rVV10 relaxation of the stack in our DFT code, 16 runs (168 atoms): 72 to 140 s each on 16 vCPUs (AMD EPYC, Intel Xeon).", "melt, quench and vibrations of the glass with PET-MAD, on its energy's gradient, 6 runs (102 atoms): 3,216 to 3,422 s each on 4 vCPUs (AMD EPYC).", "r²SCAN relaxation of the glass in our DFT code, 6 runs (102 atoms): 99 to 364 s each on 16 vCPUs (AMD EPYC, Intel Xeon).", "levels of the glass in our DFT code, once with HSE06 and twice with dielectric-dependent PBE0, 6 runs (102 atoms): 212 to 529 s each on 16 vCPUs (AMD EPYC, Intel Xeon)."]}